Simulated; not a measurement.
{"formula": "Cu2ZnGeSe4", "space_group": "I-42m", "property": "effective masses", "method": {"name": "HSE06 with spin–orbit coupling and without phonons, as the bare bands' conductivity masses, averaged over each edge's carriers at 300 K", "program": "dft"}, "notes": ["The remaining notes are on the crystal's structure and ground state.", "r²SCAN puts Cu's and Ag's filled d levels too high, so such a compound's gap is typically 0.6 to 1.1 eV too narrow, and can close."], "caution": "Some of these results are doubtful; see the notes after them.", "values": {"electron_mass_mₑ": 0.11, "electron_mass_in_the_lightest_direction_mₑ": 0.11, "electron_mass_in_the_heaviest_direction_mₑ": 0.12, "electron_density_of_states_mass_mₑ": 0.1, "effective_density_of_conduction_states_at_300_K_per_cm3": 8.5e+17, "hole_mass_mₑ": 0.64, "hole_mass_in_the_lightest_direction_mₑ": 0.6, "hole_mass_in_the_heaviest_direction_mₑ": 0.73, "hole_density_of_states_mass_mₑ": 0.54, "effective_density_of_valence_states_at_300_K_per_cm3": 9.8e+18}, "structure": {"cell": {"a": 5.578, "c": 11.192}, "sites": [["Cu", "4d", 0, 0.5, 0.25], ["Zn", "2a", 0, 0, 0], ["Ge", "2b", 0, 0, 0.5], ["Se", "8i", 0.245, 0.245, 0.3709]], "relaxed_in": "r²SCAN", "starting_structure": "a calculated one from the Materials Project"}, "ground_state": {"method": "r²SCAN", "program": "dft", "energy_above_hull_meV_per_atom": 8, "magnetic_order": "none"}, "notes_on_the_results": {"notes": ["Electrons at 300 K, from the DFT code's levels in HSE06, with spin–orbit coupling. The sums are on a k-mesh of 70,400 points, which is filled where there are carriers. HSE06's levels were found at 30 distinct points, and give a gap of 0.73 eV. The electrons lie in one valley at Γ.", "Over all their valleys, the conductivity mass is 0.12 mₑ in the ab plane and 0.11 along c, with a harmonic mean of 0.11. The density-of-states mass is 0.10 mₑ, and so the complexity factor is 0.9, which is that mass over the conductivity mass's harmonic mean in all three directions, both unrounded, to the power 3/2. Among the calculated states within 0.1 eV of the edge, the next band lies at least 1.62 eV higher at the same wavevector.", "Holes at 300 K, from the DFT code's levels in HSE06, with spin–orbit coupling. The sums are on a k-mesh of 11,616 points, which is filled where there are carriers. HSE06's levels were found at 80 distinct points, and give a gap of 0.73 eV. The holes lie in one valley at Γ.", "Over all their valleys, the conductivity mass is 0.60 mₑ in the ab plane and 0.73 along c, with a harmonic mean of 0.64. The density-of-states mass is 0.54 mₑ, and so the complexity factor is 0.8, which is that mass over the conductivity mass's harmonic mean in all three directions, both unrounded, to the power 3/2. Among the calculated states within 0.1 eV of the edge, the next band lies at least 0.06 eV lower at the same wavevector."], "on_the_method": {"known_error": "We have no test on so narrow a gap, and in our tests on 15 crystals without moments and with gaps over 1 eV, HSE06's electron masses were typically 10% from the measured ones, while holes' are less sure."}}, "run_times": {"this_property": ["HSE06 single point with band energies, 2 runs (8 atoms, 5×5×5 k-mesh): 37 s (bands at 1 k-point) and 89 s (bands at 3 k-points) on 16 vCPUs.", "HSE06 single point (8 atoms, 5×5×5 k-mesh): 53 s on 16 vCPUs (Intel Xeon).", "r²SCAN single point with band energies, 2 runs (8 atoms, 32 k-points, bands at 35 k-points): 12 to 13 s each on 4 vCPUs (AMD EPYC).", "r²SCAN+SOC single point with band energies, 2 runs (8 atoms, 32 k-points, bands at 35 k-points): 41 to 53 s each on 16 vCPUs (Intel Xeon).", "r²SCAN+SOC single point with band energies, 2 runs (8 atoms, 32 k-points, bands at 3 k-points): 44 to 62 s each on 4 vCPUs.", "HSE06+SOC single point with band energies, 21 runs (8 atoms, 75 k-points): from 2.5 min (bands at 1 k-point) to 13 min (bands at 11 k-points) on 32 vCPUs, summing to 2.2 h.", "Together these used 71 vCPU-hours."]}}